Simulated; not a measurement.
{"formula": "Sc5InAl2", "space_group": "I4/mcm", "property": "magnetic ordering temperature, exchange couplings and magnons", "method": {"name": "r²SCAN linear response, with a classical Monte Carlo", "program": "The DFT code and UppASD 6.0.2"}, "notes": ["The spins are turned slightly, with all the electrons free to relax, and the energy is mapped on E = −Σ J e·e over pairs of unit vectors, so a positive J favours parallel spins.", "The response is on a k-mesh of 245 points, with 172 empty bands and a smearing of 0.1 eV.", "The model leaves out anisotropy, which can hold a collinear order against a small gain.", "The Curie–Weiss temperature is much rougher than an ordering temperature, and can have the wrong sign where couplings compete.", "A coupling's neighbours are the number of such pairs that an atom of its first site has, on average.", "An element's sites are numbered as they come in the structure."], "caution": "Some of these results are doubtful; see the notes after them.", "structure": {"cell": {"a": 7.456, "c": 12.936}, "sites": [["Sc", "4c", 0, 0, 0], ["Sc", "16l", 0.1638, 0.6638, 0.1468], ["In", "4a", 0, 0, 0.25], ["Al", "8h", 0.372, 0.872, 0]], "relaxed_in": "r²SCAN", "starting_structure": "a calculated one from the Alexandria database"}, "values": {"curie_temperature_K": null, "mean_field_temperature_K": null, "curie_weiss_temperature_K": 39, "model_keeps_the_order": false, "magnon_bandwidth_meV": null, "mean_spins_with_what_they_induce_μB": {"Sc2": 0.28}, "chief_couplings": [{"pair": "Sc2–Sc2", "distance_Å": 3.23, "neighbours": 1, "J_meV": 0.12}, {"pair": "Sc2–Sc2", "distance_Å": 3.45, "neighbours": 1, "J_meV": 4.38}, {"pair": "Sc2–Sc2", "distance_Å": 3.62, "neighbours": 2, "J_meV": 2.82}, {"pair": "Sc2–Sc2", "distance_Å": 3.8, "neighbours": 1, "J_meV": -0.13}, {"pair": "Sc2–Sc2", "distance_Å": 3.94, "neighbours": 4, "J_meV": -0.26}, {"pair": "Sc2–Sc2", "distance_Å": 5.13, "neighbours": 1, "J_meV": 0.71}, {"pair": "Sc2–Sc2", "distance_Å": 5.91, "neighbours": 2, "J_meV": -0.31}, {"pair": "Sc2–Sc2", "distance_Å": 5.91, "neighbours": 2, "J_meV": 0.03}, {"pair": "Sc2–Sc2", "distance_Å": 7.21, "neighbours": 4, "J_meV": 0.21}, {"pair": "Sc2–Sc2", "distance_Å": 9.13, "neighbours": 1, "J_meV": -0.29}, {"pair": "Sc2–Sc2", "distance_Å": 9.13, "neighbours": 1, "J_meV": 0.15}]}, "ground_state": {"method": "r²SCAN", "program": "dft", "energy_above_hull_meV_per_atom": 46, "magnetic_order": "ferromagnetic", "kind_of_order_is_decided_in_this_method": false}, "notes_on_the_results": {"notes": ["No d or f shell in it has a moment of over 0.25 μB, so the model takes the atoms with the largest moments for its spins. Such moments needn't act as rigid spins, so its temperatures may be far off.", "In this calculation it is a metal.", "All of one atom's couplings add up to: Sc2 +10.1 meV. The model fades them out between 7 and 14 Å, and each sum is of the faded ones, though the chief couplings are given whole.", "Cooled in UppASD, the model ends in another collinear order, 1.3 meV per spin below this order. That gain is 21.1% of the cooled state's energy. In that state the Sc2–Sc2 pairs at 3.94 Å that are parallel in this order have a mean cosine of −1.00, and the Sc2–Sc2 pairs at 7.21 Å that are parallel in this order have a mean cosine of −1.00.", "In a classical Monte Carlo (UppASD) the cooled state orders at 28 K, against 50 K in mean field. Since that state isn't the collinear order that was calculated, neither of its temperatures is given as a value. Couplings from small turns may not hold so far from the calculated order, so they suggest only that turning some spins would lower it. Moments this small change their size as they turn, which the model leaves out, so the temperatures may be wrong by a factor of two or more.", "The remaining notes are on the crystal's structure and ground state.", "The magnetic order is undecided, since a rougher run with opposed spins, which are slight within the atomic spheres, ended near or below parallel spins and wasn't followed up. DFT often gives a metal weak moments that the real one lacks, so this one's may not be real."]}, "run_times": {"this_property": ["r²SCAN single point (16 atoms, 75 k-points, spin-polarised, light settings): 21 s on 4 vCPUs (AMD EPYC).", "r²SCAN single point with exchange couplings (16 atoms, 245 k-points, spin-polarised): 44 min on 16 vCPUs (AMD EPYC).", "UppASD, classical Heisenberg Monte Carlo temperature scan with the model's ground state (8 spins and 1,056 couplings per cell, supercells of some thousands of spins): 39 s on 16 vCPUs (AMD EPYC).", "Together these used 12 vCPU-hours."]}}